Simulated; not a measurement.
{"formula": "C14H12O2", "space_group": "P-1", "property": "refractive index and optical absorption", "method": {"name": "r²SCAN+rVV10 by independent particles, moved to HSE06's gap, without excitons, local fields, phonons or spin–orbit coupling", "program": "dft", "known_error": "In our tests on three crystals of molecules or rare-gas atoms the refractive index was 6 to 9% too high, partly because their relaxed cells are denser than the measured ones."}, "notes": ["Local fields, which are strong in a molecule or a molecular ion, would lower the index most along its bonds, and can halve the birefringence, though they hardly changed a carbonate's.", "The onsets rest on HSE06's gap, which is too narrow in such crystals, and leave out excitons, which lower a real edge and so take back much of that error, or reverse it. In our two tests, that gap lay 0.3 and 0.4 eV above the measured edge of absorption.", "Coordinates of k are in the reciprocal axes of the conventional cell.", "The remaining notes are on the crystal's structure and ground state.", "In a crystal of molecules, the gap in r²SCAN+rVV10 was typically 35 to 45% narrower than by G₀W₀ in our tests."], "structure": {"cell": {"a": 4.877, "b": 9.436, "c": 11.6, "alpha": 66.46, "beta": 88.44, "gamma": 82.14}, "sites": [["C", "2i", 0.0049, 0.1672, 0.1811], ["C", "2i", 0.0183, 0.0742, 0.6211], ["C", "2i", 0.0523, 0.679, 0.2345], ["C", "2i", 0.0961, 0.6781, 0.8937], ["C", "2i", 0.0944, 0.8414, 0.1489], ["C", "2i", 0.1228, 0.9106, 0.705], ["C", "2i", 0.1542, 0.6059, 0.3523], ["C", "2i", 0.2422, 0.0864, 0.1374], ["C", "2i", 0.2592, 0.8586, 0.3484], ["C", "2i", 0.2943, 0.9115, 0.2058], ["C", "2i", 0.3153, 0.6818, 0.4144], ["C", "2i", 0.3183, 0.5999, 0.8561], ["C", "2i", 0.3486, 0.8315, 0.6688], ["C", "2i", 0.4453, 0.6773, 0.7434], ["H", "2i", -0.0022, 0.6225, 0.9823], ["H", "2i", 0.0694, 0.3805, 0.8046], ["H", "2i", 0.1064, 0.0837, 0.8771], ["H", "2i", 0.1197, 0.4862, 0.4072], ["H", "2i", 0.1797, 0.8423, 0.0605], ["H", "2i", 0.2625, 0.6456, 0.5133], ["H", "2i", 0.3946, 0.4788, 0.9141], ["H", "2i", 0.4109, 0.909, 0.3835], ["H", "2i", 0.3804, 0.3831, 0.2861], ["H", "2i", 0.4468, 0.8905, 0.5809], ["H", "2i", 0.5059, 0.8712, 0.1886], ["H", "2i", 0.4618, 0.3553, 0.5867], ["O", "2i", 0.1473, 0.1472, 0.5295], ["O", "2i", 0.376, 0.1578, 0.0474]], "relaxed_in": "r²SCAN+rVV10", "starting_structure": "a measured one from the Crystallography Open Database"}, "values": {"refractive_index_at_long_wavelengths": 1.8, "electronic_permittivity": 3.23, "refractive_index_at_589_nm": 1.85, "refractive_index_at_589_nm_by_polarisation": {"at 47° from c": 1.63, "at 44° from a": 1.91, "at 52° from c": 1.99}, "birefringence_at_long_wavelengths": 0.316, "birefringence_at_589_nm": 0.359, "abbe_number": 21, "onset_of_direct_absorption_at_1_per_μm_eV": 3.67, "onset_above_band_gap_eV": 0.1, "onset_of_direct_absorption_at_10_per_μm_eV": 4.39, "direct_absorption_at_589_nm_per_μm": 0, "efficiency_of_an_ideal_solar_cell_0.5_μm_thick_by_direct_absorption_percent": 0.6}, "ground_state": {"method": "r²SCAN+rVV10", "program": "dft", "energy_above_hull_meV_per_atom": 191, "magnetic_order": "none"}, "notes_on_the_results": {"notes": ["Every transition is moved up by 0.95 eV, which makes the least direct gap 3.59 eV, as in HSE06. The band gap in HSE06 is 3.57 eV, and without phonons nothing is absorbed between the two.", "The transition across r²SCAN+rVV10's least direct gap, at the zone-boundary point k = (0.5, 0.5, 0.5), is forbidden or nearly so: its Kane energy 2|p|²/m is under 0.01 eV. The first transition at that point whose mean Kane energy is 1 eV or more lies 0.86 eV higher.", "Some polarisation reaches 1 per μm at 3.63 eV, and at 4.05 eV all of them do, a spread of 0.42 eV. The first polarisation lies at 42° from c and the last at 35° from a, 81° apart.", "Up to 11 eV, the mean ε₂, smoothed by 0.1 eV, has 6 peaks, of which the lowest in energy and the most prominent are 3.6 at 4.7 eV, 3.0 at 5.7 eV, 2.8 at 6.5 eV and 2.3 at 7.5 eV.", "The remaining notes are on the crystal's structure and ground state.", "Its volume ends 8% smaller than in the measured structure from which it began. The calculation leaves out thermal and zero-point expansion."]}, "run_times": {"this_property": ["HSE06 single point with band energies (56 atoms, 30 k-points, bands at 6 k-points): 59 s on 32 vCPUs (Intel Xeon).", "r²SCAN+rVV10 single point with independent-particle optics (56 atoms, 36 k-points, 18-point k-mesh for the optics, 205 bands, k·p interpolation between the k-points): 53 s on 16 vCPUs (Intel Xeon).", "r²SCAN+rVV10 single point with independent-particle optics (56 atoms, 36 k-points, 1 k-point for the optics, 76 empty bands): 39 s on 16 vCPUs (Intel Xeon).", "Together these used 56 vCPU-minutes."]}}